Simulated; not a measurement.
{"material": "amorphous Y₂O₃", "defect": "Si in place of O", "method": "These results are calculated by density functional theory, in the hybrid HSE06 unless a key names another functional. The film is modelled by 6 periodic cells, with no surface, which were chosen from 12 for a low energy and a wide gap. First the learned potential PET-MAD-S 1.6 quenched them from the melt at about 600 K/ps, with springs to keep hot anions from pairing. r²SCAN then aged each by keeping whichever of over 100 local disturbances lowered it, and r²SCAN+rVV10 relaxed it to zero stress. Plain r²SCAN then relaxed its atoms once more. Each site is a random O atom of a cell. The film only relaxes about the defect, and isn't melted or annealed with it, so an impurity that was there during growth may be bonded otherwise. Our plane-wave PAW DFT code relaxed each charge at fixed volume and spin, first in r²SCAN (500 eV) from distorted starts and from the neighbouring charges' structures, and then in HSE06 (450 eV) from the best of those, at the k-point (¼, ¼, ¼), with Γ too for the band edges. Spin–orbit coupling and zero-point motion are left out. Charged cells have Kumagai and Oba's correction, and vertical levels that of Gake et al., both in our own code, with the film's dielectric constants from perturbation theory in r²SCAN, at Γ in one to three of its cells.", "known_error": "In our tests, mostly on vacancies, H and main-group guests in oxides and nitrides, a site's thermodynamic level in HSE06 moved by 0.05 eV in VASP at the same structures (root mean square), by 0.2 in a cell four times as large, and by 0.2 with 60% more starts, which moved a mean of six sites by 0.1. Most hardly moved, and a few by 1 eV or more. Those starts moved HSE06's vertical levels by 0.4 eV, and formation energies in both HSE06 and r²SCAN by 0.2, apart from two sites in Si₃N₄. Where we compared them, HSE06's gaps of such cells lay from about 1.5 eV under measured ones (SiO₂ and AlN) to about 1 over (Nb₂O₅), so whether a level near an edge is in a real film's gap isn't settled.", "check_against_measurements": "In HSE06, eleven vertical levels in amorphous oxides were 0.9 eV from measured absorption, photoemission and detrapping energies (root mean square), which misses our bar of 0.6, though an absorption also has the attraction that these leave out. The error in a change was 1.2 eV, against 2.1 for predicting none. HSE06's thermodynamic levels in two silicate glasses failed against redox potentials in melts: under 80% of pairs were in order, and changes were worse than predicting none. A melt compensates each charge and these cells don't, and the errors follow the defect's charge, by about 1 eV for each unit.", "definitions": "A level is the Fermi level at which two relaxed charges are equal in energy, whatever barrier lies between them. A vertical level keeps the atoms of its first charge, and has no attraction between electron and hole. Each method's edges are its own highest filled and lowest empty levels of the same cell with nothing added. They can be tail states, and they and the film's own traps can lie on the miscoordinated atoms that a fast quench leaves. U is the level at which a charge gains an electron less that at which it loses one. It is given only at sites where every carrier is on or beside the defect, so its mean needn't be the difference of the mean levels. A carrier counts as spread if under about half of it lies in a sphere of 15 atoms' volume. So small a cell can't hold a shallow, hydrogen-like state. A state with no unpaired electron is spin-restricted. Each method has its own state of each charge, which is the lowest that it found, except that one with a spread carrier has to be 0.7 eV lower to count, and one with a carrier trapped elsewhere 0.5 eV. Charges that weren't tried can be lower, as the film itself can trap further carriers. A bond is any contact within 0.45 Å of the covalent radii's sum that no third atom bridges at over 80°. Formation energies have the Fermi level at the method's own valence edge, and exchange atoms with Si and O₂ molecules. They leave out what the glass itself gained, where undoing the defect shows a gain.", "charges_tried": ["+2", "+1", "0", "−1", "−2"], "sites": 6, "levels": [{"charges": "+2/+1", "above_valence_edge_in_hse06_ev": {"mean": 3.71, "standard_deviation": 0.43, "sites": 6}, "below_conduction_edge_in_hse06_ev": {"mean": 1.49, "standard_deviation": 0.42, "sites": 6}, "above_valence_edge_by_site_in_hse06_ev": [3.79, 3.12, 4.18, 4.16, 3.7, 3.32], "above_valence_edge_in_r2scan_ev": {"mean": 2.86, "standard_deviation": 0.44, "sites": 6}}, {"charges": "+1/0", "above_valence_edge_in_hse06_ev": {"mean": 3.3, "standard_deviation": 0.31, "sites": 6}, "below_conduction_edge_in_hse06_ev": {"mean": 1.89, "standard_deviation": 0.37, "sites": 6}, "above_valence_edge_by_site_in_hse06_ev": [3.44, 3.3, 3.06, 3.29, 3.81, 2.93], "above_valence_edge_in_r2scan_ev": {"mean": 2.55, "standard_deviation": 0.32, "sites": 6}}, {"charges": "0/−1", "above_valence_edge_in_hse06_ev": {"mean": 4.22, "standard_deviation": 0.34, "sites": 6}, "below_conduction_edge_in_hse06_ev": {"mean": 0.98, "standard_deviation": 0.32, "sites": 6}, "above_valence_edge_by_site_in_hse06_ev": [4.21, 4.58, 4.51, 4.08, 4.31, 3.63], "above_valence_edge_where_all_carriers_are_on_or_beside_the_defect_in_hse06_ev": {"mean": 4.2, "standard_deviation": 0.38, "sites": 5}, "above_valence_edge_in_r2scan_ev": {"mean": 3.37, "standard_deviation": 0.34, "sites": 6}, "notes_on_hse06": ["At 1 of the 6 sites a carrier lies mainly on the film's atoms beyond the defect's first neighbours at charge −1, in a trap that the film has anyway or that the defect made."]}, {"charges": "−1/−2", "above_valence_edge_in_hse06_ev": {"mean": 4.03, "standard_deviation": 0.55, "sites": 6}, "below_conduction_edge_in_hse06_ev": {"mean": 1.17, "standard_deviation": 0.66, "sites": 6}, "above_valence_edge_by_site_in_hse06_ev": [3.63, 3.98, 3.79, 3.88, 5.13, 3.76], "above_valence_edge_where_all_carriers_are_on_or_beside_the_defect_in_hse06_ev": {"mean": 3.81, "standard_deviation": 0.13, "sites": 5}, "above_valence_edge_in_r2scan_ev": {"mean": 3.26, "standard_deviation": 0.55, "sites": 6}, "notes_on_hse06": ["At 1 of the 6 sites it lies above the conduction edge, so charge −2 is at best metastable.", "At 1 of the 6 sites a carrier lies mainly on the film's atoms beyond the defect's first neighbours at charge −1, in a trap that the film has anyway or that the defect made."]}, {"charges": "+2/0", "above_valence_edge_in_hse06_ev": {"mean": 3.51, "standard_deviation": 0.27, "sites": 6}, "below_conduction_edge_in_hse06_ev": {"mean": 1.69, "standard_deviation": 0.3, "sites": 6}, "above_valence_edge_by_site_in_hse06_ev": [3.61, 3.21, 3.62, 3.72, 3.76, 3.12], "above_valence_edge_in_r2scan_ev": {"mean": 2.7, "standard_deviation": 0.27, "sites": 6}}, {"charges": "0/−2", "above_valence_edge_in_hse06_ev": {"mean": 4.12, "standard_deviation": 0.35, "sites": 6}, "below_conduction_edge_in_hse06_ev": {"mean": 1.07, "standard_deviation": 0.43, "sites": 6}, "above_valence_edge_by_site_in_hse06_ev": [3.92, 4.28, 4.15, 3.98, 4.72, 3.7], "above_valence_edge_in_r2scan_ev": {"mean": 3.31, "standard_deviation": 0.36, "sites": 6}}], "vertical_levels": [{"from_charge": "+2", "to_charge": "+1", "above_valence_edge_in_hse06_ev": {"mean": 4.72, "standard_deviation": 0.54, "sites": 2}, "below_conduction_edge_in_hse06_ev": {"mean": 0.41, "standard_deviation": 0.5, "sites": 2}, "above_valence_edge_by_site_in_hse06_ev": [null, null, null, 5.1, null, 4.34], "notes_on_hse06": ["At 4 of the 6 sites there is no value, as a carrier lay away from the defect, the orbital nearest the gap wasn't the defect's, the changed state wasn't found on it, or a calculation failed. The mean leaves such sites out."]}, {"from_charge": "+1", "to_charge": "+2", "above_valence_edge_in_hse06_ev": {"mean": 2.0, "standard_deviation": 0.24, "sites": 6}, "below_conduction_edge_in_hse06_ev": {"mean": 3.2, "standard_deviation": 0.32, "sites": 6}, "above_valence_edge_by_site_in_hse06_ev": [2.11, 1.76, 1.66, 2.06, 2.21, 2.2]}, {"from_charge": "+1", "to_charge": "0", "above_valence_edge_in_hse06_ev": {"mean": 4.28, "standard_deviation": 0.25, "sites": 6}, "below_conduction_edge_in_hse06_ev": {"mean": 0.92, "standard_deviation": 0.33, "sites": 6}, "above_valence_edge_by_site_in_hse06_ev": [4.45, 4.19, 3.89, 4.16, 4.55, 4.44]}, {"from_charge": "0", "to_charge": "+1", "above_valence_edge_in_hse06_ev": {"mean": 2.43, "standard_deviation": 0.36, "sites": 6}, "below_conduction_edge_in_hse06_ev": {"mean": 2.77, "standard_deviation": 0.42, "sites": 6}, "above_valence_edge_by_site_in_hse06_ev": [2.53, 2.39, 2.21, 2.42, 3.04, 1.98]}, {"from_charge": "0", "to_charge": "−1", "above_valence_edge_in_hse06_ev": {"mean": 5.43, "standard_deviation": 0.22, "sites": 5}, "below_conduction_edge_in_hse06_ev": {"mean": -0.2, "standard_deviation": 0.16, "sites": 5}, "above_valence_edge_by_site_in_hse06_ev": [5.53, 5.67, 5.52, 5.35, null, 5.1], "notes_on_hse06": ["At 4 of the 6 sites it lies within the conduction band.", "At 1 of the 6 sites there is no value, as a carrier lay away from the defect, the orbital nearest the gap wasn't the defect's, the changed state wasn't found on it, or a calculation failed. The mean leaves such sites out."]}, {"from_charge": "−1", "to_charge": "0", "above_valence_edge_in_hse06_ev": {"mean": 2.28, "standard_deviation": 0.26, "sites": 5}, "below_conduction_edge_in_hse06_ev": {"mean": 2.96, "standard_deviation": 0.25, "sites": 5}, "above_valence_edge_by_site_in_hse06_ev": [2.23, 2.69, 2.29, 2.16, null, 2.0], "notes_on_hse06": ["At 1 of the 6 sites there is no value, as a carrier lay away from the defect, the orbital nearest the gap wasn't the defect's, the changed state wasn't found on it, or a calculation failed. The mean leaves such sites out."]}, {"from_charge": "−1", "to_charge": "−2", "above_valence_edge_in_hse06_ev": {"mean": 4.7, "standard_deviation": 0.21, "sites": 5}, "below_conduction_edge_in_hse06_ev": {"mean": 0.54, "standard_deviation": 0.29, "sites": 5}, "above_valence_edge_by_site_in_hse06_ev": [4.39, 4.98, 4.73, 4.75, null, 4.63], "notes_on_hse06": ["At 1 of the 6 sites there is no value, as a carrier lay away from the defect, the orbital nearest the gap wasn't the defect's, the changed state wasn't found on it, or a calculation failed. The mean leaves such sites out."]}, {"from_charge": "−2", "to_charge": "−1", "above_valence_edge_in_hse06_ev": {"mean": 3.07, "standard_deviation": 0.35, "sites": 6}, "below_conduction_edge_in_hse06_ev": {"mean": 2.13, "standard_deviation": 0.45, "sites": 6}, "above_valence_edge_by_site_in_hse06_ev": [2.88, 3.12, 2.89, 2.88, 3.76, 2.89]}], "u_by_charge_in_hse06_ev": {"+1": {"mean": -0.41, "standard_deviation": 0.52, "sites": 6}, "0": {"mean": 1.0, "standard_deviation": 0.34, "sites": 5}, "−1": {"mean": -0.4, "standard_deviation": 0.35, "sites": 5}}, "states_in_hse06": [{"charge": "+2", "sites_by_where_its_carriers_lie": {"on or beside the defect": 6}, "sites_where_it_is_the_lowest_of_the_charges_tried_somewhere_in_the_gap": 6, "sites_by_unpaired_electrons": {"0": 6}, "sites_with_a_new_bond_between_anions": {"O–Si": 6}, "bonds_of_the_added_Si": {"O": {"mean_number": 2.0, "mean_length_angstrom": 1.73}, "Y": {"mean_number": 1.3, "mean_length_angstrom": 3.02}}, "formation_energy_in_r2scan_ev": {"mean": 1.62, "standard_deviation": 1.17, "sites": 6}}, {"charge": "+1", "sites_by_where_its_carriers_lie": {"on or beside the defect": 6}, "sites_where_it_is_the_lowest_of_the_charges_tried_somewhere_in_the_gap": 2, "sites_by_unpaired_electrons": {"1": 6}, "sites_by_element_with_most_spin": {"Si": 5, "Y": 1}, "sites_with_a_new_bond_between_anions": {"O–Si": 6}, "spin_on_the_added_Si_where_the_state_has_unpaired_electrons": {"mean": 0.52, "standard_deviation": 0.16, "sites": 6}, "bonds_of_the_added_Si": {"Y": {"mean_number": 3.5, "mean_length_angstrom": 3.12}, "O": {"mean_number": 1.2, "mean_length_angstrom": 1.74}}, "formation_energy_in_r2scan_ev": {"mean": 4.48, "standard_deviation": 0.96, "sites": 6}}, {"charge": "0", "sites_by_where_its_carriers_lie": {"on or beside the defect": 6}, "sites_where_it_is_the_lowest_of_the_charges_tried_somewhere_in_the_gap": 6, "sites_by_unpaired_electrons": {"0": 6}, "sites_with_a_new_bond_between_anions": {"O–Si": 6}, "bonds_of_the_added_Si": {"Y": {"mean_number": 4.2, "mean_length_angstrom": 3.05}, "O": {"mean_number": 1.0, "mean_length_angstrom": 1.81}}, "formation_energy_in_r2scan_ev": {"mean": 7.03, "standard_deviation": 0.88, "sites": 6}}, {"charge": "−1", "sites_by_where_its_carriers_lie": {"on or beside the defect": 5, "some trapped elsewhere in the film": 1}, "sites_where_it_is_the_lowest_of_the_charges_tried_somewhere_in_the_gap": 2, "sites_by_unpaired_electrons": {"1": 6}, "sites_by_element_with_most_spin": {"Si": 5, "Y": 1}, "sites_with_a_new_bond_between_anions": {"O–Si": 1}, "the_guests_spin_and_bonds_are_of": "the 5 of these sites with no carrier elsewhere", "spin_on_the_added_Si_where_the_state_has_unpaired_electrons": {"mean": 0.58, "standard_deviation": 0.06, "sites": 5}, "bonds_of_the_added_Si": {"Y": {"mean_number": 5.6, "mean_length_angstrom": 2.98}}, "formation_energy_in_r2scan_ev": {"mean": 10.4, "standard_deviation": 0.78, "sites": 6}}, {"charge": "−2", "sites_where_it_is_the_lowest_of_the_charges_tried_somewhere_in_the_gap": 5, "sites_by_unpaired_electrons": {"0": 6}, "bonds_of_the_added_Si": {"Y": {"mean_number": 5.7, "mean_length_angstrom": 2.93}}, "formation_energy_in_r2scan_ev": {"mean": 13.65, "standard_deviation": 0.69, "sites": 6}}], "film": {"cells": 6, "atoms_in_a_cell": {"O": 63, "Y": 42}, "atoms_of_all_its_cells_by_number_of_bonds_in_r2scan": {"O": {"3": 35, "4": 296, "5": 45, "6": 2}, "Y": {"5": 39, "6": 160, "7": 53}}, "density_in_r2scan_rvv10_g_per_cm3": 5.09, "static_dielectric_constant_in_r2scan": 17.94, "electronic_dielectric_constant_in_r2scan": 3.91, "gap_in_hse06_ev": 5.2, "gap_in_r2scan_ev": 4.19, "cells_found_to_trap_one_hole_stably_with_nothing_added_in_hse06": "6 of 6", "level_of_that_hole_above_valence_edge_in_hse06_ev": {"mean": 0.88, "standard_deviation": 0.12, "sites": 6}, "cells_found_to_trap_one_electron_stably_with_nothing_added_in_hse06": "6 of 6", "level_of_that_electron_above_valence_edge_in_hse06_ev": {"mean": 4.74, "standard_deviation": 0.13, "sites": 6}}, "run_times": ["a batch of r²SCAN relaxations in our DFT code, 258 runs (105 atoms): 16 to 1,127 s each on 16 vCPUs (AMD EPYC).", "a batch of r²SCAN single points in our DFT code, 6 runs (105 atoms): 10 to 14 s each on 16 vCPUs (AMD EPYC).", "a batch of HSE06 relaxations in our DFT code, 64 runs (2 to 105 atoms): 22 to 1,217 s each on 16 vCPUs (AMD EPYC, Intel Xeon).", "a batch of HSE06 single points in our DFT code, 12 runs (105 atoms): 34 to 1,839 s each on 16 vCPUs (AMD EPYC)."]}